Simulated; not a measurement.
{"formula": "La3Rh2PtSn3", "space_group": "P-62m", "property": "plasma frequency and Fermi velocity", "method": {"name": "r²SCAN", "program": "The DFT code and BoltzTraP2 26.3.1", "known_error": "In our tests on 28 metals, its plasma frequencies missed the measured ones by 13% in the median and were mostly too high, most of all in the magnets Fe and FeSn, at 1.7 and 2.6 times the measured."}, "notes": ["BoltzTraP2 interpolated the bands from 228 irreducible k-points. The sums over the Fermi surface are at 300 K, without spin–orbit coupling. The plasma frequency is Drude's, unscreened. All electrons are taken to have one mean free path λ, which isn't calculated. Correlations that make electrons heavier are left out."], "structure": {"cell": {"a": 7.579, "c": 4.211}, "sites": [["La", "3f", 0.4171, 0, 0], ["Rh", "2d", "1/3", "2/3", 0.5], ["Pt", "1a", 0, 0, 0], ["Sn", "3g", 0.7501, 0, 0.5]], "relaxed_in": "r²SCAN", "starting_structure": "a calculated one from the Open Quantum Materials Database"}, "values": {"plasma_frequency_eV": 2.9, "rms_fermi_velocity_1e5_m_per_s": 3.88, "resistivity_times_mean_free_path_1e-16_ohm_m2": 24.8, "lowest_plasma_frequency_eV": 2.44, "highest_plasma_frequency_eV": 3.64, "resistivity_times_mean_free_path_along_best_axis_1e-16_ohm_m2": 16.4, "resistivity_times_mean_free_path_along_worst_axis_1e-16_ohm_m2": 33.4}, "ground_state": {"method": "r²SCAN", "program": "dft", "energy_above_hull_meV_per_atom": 37, "magnetic_order": "none"}, "notes_on_the_results": {"notes": ["The plasma frequency is 2.44 eV in the ab plane and 3.64 along c, with a root mean square of 2.90. On their own k-mesh, these sums have 0.50 states per eV and atom at the Fermi level.", "The resistivity times λ is 33.4 × 10⁻¹⁶ Ω m² in the ab plane and 16.4 along c, with a harmonic mean of 24.8."]}, "run_times": {"this_property": ["r²SCAN single point with band energies (9 atoms, 270 k-points, bands at 42 k-points): 35 s on 4 vCPUs (AMD EPYC).", "r²SCAN single point with band energies, 4 runs (9 atoms, 270 k-points): from 17 s (bands at 108 k-points) to 38 s (bands at 320 k-points) on 16 vCPUs (AMD EPYC), summing to 1.9 min.", "BoltzTraP2, band interpolation and Boltzmann transport, 3 runs (9 atoms, 6 bands): from 4 s (42 irreducible k-points) to 6 s (228 irreducible k-points) on 4 vCPUs (Intel Xeon), summing to 16 s.", "Together these used 33 vCPU-minutes."]}}